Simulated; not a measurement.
{"series": "A molecule breaks one of a surface atom's bonds (the etchant: HF; the surface: Ge(110), with one H on each top Ge atom; the site: 1; the bond: to H; the atom's end groups: H; the atom's bonds to the solid: 3)", "what_changes": "the proton's relay", "about": "These values are gathered from the members' own records, and the series may have further members that aren't given here. A pair of members is compared in the methods that have both. The methods disagree on it if two put it in opposite orders, each by more than any stated margin, and it's otherwise too close to tell if one is within that margin. Signs are counted likewise. A percentage is null where the mean size is within the margin. Agreement between methods doesn't show that they're right.", "quantities": [{"quantity": "the barrier from the lowest earlier minimum on the surface to the saddle, in eV", "methods_and_checks": ["Plane-wave PAW DFT on slabs in VASP 6.6.1, with no zero-point terms. A learned potential proposed the structures, r²SCAN+rVV10 converged them, and any other method is a single point on those. Where 17 saddles from the same search were set against experiments, mostly for small molecules on silicon and metals, r²SCAN+rVV10's energy from the gas was off by 0.38 eV on average (70% of their mean size), and too low in 16. Against seven measured activation energies of eliminations from silanes, halodisilanes and germanes in the gas, r²SCAN+rVV10 with zero-point terms was off by 0.18 eV on average (8%), and missed our mark on the changes between like reactions (0.28 eV off, or about 100% of their mean size). On those molecules ωB97M-V (7%) and CCSD(T) (5%) met our marks. The highest step of one atom's removal didn't predict the measured activation energies of eight whole etches of Si and SiO₂, and missed our mark. Three of those, all by halogens or their atoms, had a stage for which no path to a stable product was found, and the other five were off by 0.8 eV on average (about 80%). These checks, and any counts of repeated searches, are from calculations in our DFT code, another code. The quickest 26 of 28 steps that were searched afresh in both codes had the same sort of outcome, though in one a search found only a part of the path. Their r²SCAN+rVV10 barriers and other energies differed by a mean 0.018 eV (under 2%), and by at most 0.05 eV but for two reaction energies (0.13 and 0.28 eV), whose searches probably found different products. The other 2 weren't compared. RPBE has no dispersion term, so can put a state that dispersion binds, as it does a large adsorbed molecule, far too high. The methods' agreement is therefore also counted without it. A value “on a cluster” is a hybrid's on the slab, corrected to the named method on a cluster that is cut from it, and so isn't independent of that hybrid's."], "members": [{"member": "HF", "r²SCAN+rVV10": 1.23, "CCSD(T) on a cluster": 1.77, "HSE06-D3(BJ)": 1.46, "rev-vdW-DF2": 1.07, "RPBE": 1.31, "ωB97M-V on a cluster": 1.53}, {"member": "H₂O", "r²SCAN+rVV10": 1.42, "CCSD(T) on a cluster": 2.03, "HSE06-D3(BJ)": 1.69, "rev-vdW-DF2": 1.35, "RPBE": 1.75, "ωB97M-V on a cluster": 1.83}, {"member": "NH₃", "r²SCAN+rVV10": 1.33, "CCSD(T) on a cluster": 1.81, "HSE06-D3(BJ)": 1.52, "rev-vdW-DF2": 1.3, "RPBE": 1.62, "ωB97M-V on a cluster": 1.67}, {"member": "none", "r²SCAN+rVV10": 1.39, "CCSD(T) on a cluster": 1.81, "HSE06-D3(BJ)": 1.58, "rev-vdW-DF2": 1.28, "RPBE": 1.52, "ωB97M-V on a cluster": 1.62}], "agreement": {"margin": 0.03, "all methods but CCSD(T) on a cluster and RPBE and ωB97M-V on a cluster": {"on_each_member's_sign": {"agree": 4, "disagree": 0}, "on_each_pair's_order": {"agree": 4, "disagree": 0, "too_close_to_tell": 2}}, "all methods": {"on_each_member's_sign": {"agree": 4, "disagree": 0}, "on_each_pair's_order": {"agree": 4, "disagree": 1, "too_close_to_tell": 1}}, "HSE06-D3(BJ) against r²SCAN+rVV10": {"on_each_member's_sign": {"agree": 4, "disagree": 0}, "on_each_pair's_order": {"agree": 5, "disagree": 0, "too_close_to_tell": 1}, "mean_difference": 0.22, "mean_absolute_difference_as_percent_of_the_mean_size": 16.4, "mean_absolute_difference_in_changes_between_members_as_percent_of_their_mean_size": 44.4}, "rev-vdW-DF2 against r²SCAN+rVV10": {"on_each_member's_sign": {"agree": 4, "disagree": 0}, "on_each_pair's_order": {"agree": 4, "disagree": 0, "too_close_to_tell": 2}, "mean_difference": -0.0925, "mean_absolute_difference_as_percent_of_the_mean_size": 6.9, "mean_absolute_difference_in_changes_between_members_as_percent_of_their_mean_size": 68.3}, "CCSD(T) on a cluster against r²SCAN+rVV10": {"on_each_member's_sign": {"agree": 4, "disagree": 0}, "on_each_pair's_order": {"agree": 4, "disagree": 0, "too_close_to_tell": 2}, "mean_difference": 0.512, "mean_absolute_difference_as_percent_of_the_mean_size": 38.2, "mean_absolute_difference_in_changes_between_members_as_percent_of_their_mean_size": 100.0}, "RPBE against r²SCAN+rVV10": {"on_each_member's_sign": {"agree": 4, "disagree": 0}, "on_each_pair's_order": {"agree": 4, "disagree": 1, "too_close_to_tell": 1}, "mean_difference": 0.208, "mean_absolute_difference_as_percent_of_the_mean_size": 15.5, "mean_absolute_difference_in_changes_between_members_as_percent_of_their_mean_size": 144.4}, "ωB97M-V on a cluster against r²SCAN+rVV10": {"on_each_member's_sign": {"agree": 4, "disagree": 0}, "on_each_pair's_order": {"agree": 4, "disagree": 1, "too_close_to_tell": 1}, "mean_difference": 0.32, "mean_absolute_difference_as_percent_of_the_mean_size": 23.8, "mean_absolute_difference_in_changes_between_members_as_percent_of_their_mean_size": 92.1}}}, {"quantity": "the largest rise on the whole way from the reactants to the products, any desorption included, in eV", "methods_and_checks": ["Plane-wave PAW DFT on slabs in VASP 6.6.1, with no zero-point terms. A learned potential proposed the structures, r²SCAN+rVV10 converged them, and any other method is a single point on those. Where 17 saddles from the same search were set against experiments, mostly for small molecules on silicon and metals, r²SCAN+rVV10's energy from the gas was off by 0.38 eV on average (70% of their mean size), and too low in 16. Against seven measured activation energies of eliminations from silanes, halodisilanes and germanes in the gas, r²SCAN+rVV10 with zero-point terms was off by 0.18 eV on average (8%), and missed our mark on the changes between like reactions (0.28 eV off, or about 100% of their mean size). On those molecules ωB97M-V (7%) and CCSD(T) (5%) met our marks. The highest step of one atom's removal didn't predict the measured activation energies of eight whole etches of Si and SiO₂, and missed our mark. Three of those, all by halogens or their atoms, had a stage for which no path to a stable product was found, and the other five were off by 0.8 eV on average (about 80%). These checks, and any counts of repeated searches, are from calculations in our DFT code, another code. The quickest 26 of 28 steps that were searched afresh in both codes had the same sort of outcome, though in one a search found only a part of the path. Their r²SCAN+rVV10 barriers and other energies differed by a mean 0.018 eV (under 2%), and by at most 0.05 eV but for two reaction energies (0.13 and 0.28 eV), whose searches probably found different products. The other 2 weren't compared. RPBE has no dispersion term, so can put a state that dispersion binds, as it does a large adsorbed molecule, far too high. The methods' agreement is therefore also counted without it. A value “on a cluster” is a hybrid's on the slab, corrected to the named method on a cluster that is cut from it, and so isn't independent of that hybrid's."], "members": [{"member": "HF", "r²SCAN+rVV10": 1.23, "CCSD(T) on a cluster": 1.77, "HSE06-D3(BJ)": 1.46, "rev-vdW-DF2": 1.07, "RPBE": 1.31, "ωB97M-V on a cluster": 1.53}, {"member": "H₂O", "r²SCAN+rVV10": 1.42, "CCSD(T) on a cluster": 2.03, "HSE06-D3(BJ)": 1.69, "rev-vdW-DF2": 1.35, "RPBE": 1.75, "ωB97M-V on a cluster": 1.83}, {"member": "NH₃", "r²SCAN+rVV10": 1.33, "CCSD(T) on a cluster": 1.81, "HSE06-D3(BJ)": 1.52, "rev-vdW-DF2": 1.3, "RPBE": 1.62, "ωB97M-V on a cluster": 1.67}, {"member": "none", "r²SCAN+rVV10": 1.39, "CCSD(T) on a cluster": 1.81, "HSE06-D3(BJ)": 1.58, "rev-vdW-DF2": 1.28, "RPBE": 1.52, "ωB97M-V on a cluster": 1.62}], "agreement": {"margin": 0.03, "all methods but CCSD(T) on a cluster and RPBE and ωB97M-V on a cluster": {"on_each_member's_sign": {"agree": 4, "disagree": 0}, "on_each_pair's_order": {"agree": 4, "disagree": 0, "too_close_to_tell": 2}}, "all methods": {"on_each_member's_sign": {"agree": 4, "disagree": 0}, "on_each_pair's_order": {"agree": 4, "disagree": 1, "too_close_to_tell": 1}}, "HSE06-D3(BJ) against r²SCAN+rVV10": {"on_each_member's_sign": {"agree": 4, "disagree": 0}, "on_each_pair's_order": {"agree": 5, "disagree": 0, "too_close_to_tell": 1}, "mean_difference": 0.22, "mean_absolute_difference_as_percent_of_the_mean_size": 16.4, "mean_absolute_difference_in_changes_between_members_as_percent_of_their_mean_size": 44.4}, "rev-vdW-DF2 against r²SCAN+rVV10": {"on_each_member's_sign": {"agree": 4, "disagree": 0}, "on_each_pair's_order": {"agree": 4, "disagree": 0, "too_close_to_tell": 2}, "mean_difference": -0.0925, "mean_absolute_difference_as_percent_of_the_mean_size": 6.9, "mean_absolute_difference_in_changes_between_members_as_percent_of_their_mean_size": 68.3}, "CCSD(T) on a cluster against r²SCAN+rVV10": {"on_each_member's_sign": {"agree": 4, "disagree": 0}, "on_each_pair's_order": {"agree": 4, "disagree": 0, "too_close_to_tell": 2}, "mean_difference": 0.512, "mean_absolute_difference_as_percent_of_the_mean_size": 38.2, "mean_absolute_difference_in_changes_between_members_as_percent_of_their_mean_size": 100.0}, "RPBE against r²SCAN+rVV10": {"on_each_member's_sign": {"agree": 4, "disagree": 0}, "on_each_pair's_order": {"agree": 4, "disagree": 1, "too_close_to_tell": 1}, "mean_difference": 0.208, "mean_absolute_difference_as_percent_of_the_mean_size": 15.5, "mean_absolute_difference_in_changes_between_members_as_percent_of_their_mean_size": 144.4}, "ωB97M-V on a cluster against r²SCAN+rVV10": {"on_each_member's_sign": {"agree": 4, "disagree": 0}, "on_each_pair's_order": {"agree": 4, "disagree": 1, "too_close_to_tell": 1}, "mean_difference": 0.32, "mean_absolute_difference_as_percent_of_the_mean_size": 23.8, "mean_absolute_difference_in_changes_between_members_as_percent_of_their_mean_size": 92.1}}}, {"quantity": "the saddle's energy from the gas, in eV", "methods_and_checks": ["Plane-wave PAW DFT on slabs in VASP 6.6.1, with no zero-point terms. A learned potential proposed the structures, r²SCAN+rVV10 converged them, and any other method is a single point on those. Where 17 saddles from the same search were set against experiments, mostly for small molecules on silicon and metals, r²SCAN+rVV10's energy from the gas was off by 0.38 eV on average (70% of their mean size), and too low in 16. Against seven measured activation energies of eliminations from silanes, halodisilanes and germanes in the gas, r²SCAN+rVV10 with zero-point terms was off by 0.18 eV on average (8%), and missed our mark on the changes between like reactions (0.28 eV off, or about 100% of their mean size). On those molecules ωB97M-V (7%) and CCSD(T) (5%) met our marks. The highest step of one atom's removal didn't predict the measured activation energies of eight whole etches of Si and SiO₂, and missed our mark. Three of those, all by halogens or their atoms, had a stage for which no path to a stable product was found, and the other five were off by 0.8 eV on average (about 80%). These checks, and any counts of repeated searches, are from calculations in our DFT code, another code. The quickest 26 of 28 steps that were searched afresh in both codes had the same sort of outcome, though in one a search found only a part of the path. Their r²SCAN+rVV10 barriers and other energies differed by a mean 0.018 eV (under 2%), and by at most 0.05 eV but for two reaction energies (0.13 and 0.28 eV), whose searches probably found different products. The other 2 weren't compared. RPBE has no dispersion term, so can put a state that dispersion binds, as it does a large adsorbed molecule, far too high. The methods' agreement is therefore also counted without it. A value “on a cluster” is a hybrid's on the slab, corrected to the named method on a cluster that is cut from it, and so isn't independent of that hybrid's."], "members": [{"member": "HF", "r²SCAN+rVV10": 0.7, "CCSD(T) on a cluster": 1.39, "HSE06-D3(BJ)": 0.98, "rev-vdW-DF2": 0.59, "RPBE": 1.13, "ωB97M-V on a cluster": 1.1}, {"member": "H₂O", "r²SCAN+rVV10": 0.73, "CCSD(T) on a cluster": 1.44, "HSE06-D3(BJ)": 1.04, "rev-vdW-DF2": 0.72, "RPBE": 1.49, "ωB97M-V on a cluster": 1.21}, {"member": "NH₃", "r²SCAN+rVV10": 0.44, "CCSD(T) on a cluster": 1.06, "HSE06-D3(BJ)": 0.67, "rev-vdW-DF2": 0.41, "RPBE": 1.13, "ωB97M-V on a cluster": 0.86}, {"member": "none", "r²SCAN+rVV10": 1.24, "CCSD(T) on a cluster": 1.72, "HSE06-D3(BJ)": 1.45, "rev-vdW-DF2": 1.14, "RPBE": 1.51, "ωB97M-V on a cluster": 1.51}], "agreement": {"margin": 0.03, "all methods but CCSD(T) on a cluster and RPBE and ωB97M-V on a cluster": {"on_each_member's_sign": {"agree": 4, "disagree": 0}, "on_each_pair's_order": {"agree": 5, "disagree": 0, "too_close_to_tell": 1}}, "all methods": {"on_each_member's_sign": {"agree": 4, "disagree": 0}, "on_each_pair's_order": {"agree": 3, "disagree": 0, "too_close_to_tell": 3}}, "HSE06-D3(BJ) against r²SCAN+rVV10": {"on_each_member's_sign": {"agree": 4, "disagree": 0}, "on_each_pair's_order": {"agree": 5, "disagree": 0, "too_close_to_tell": 1}, "mean_difference": 0.258, "mean_absolute_difference_as_percent_of_the_mean_size": 33.1, "mean_absolute_difference_in_changes_between_members_as_percent_of_their_mean_size": 14.4}, "rev-vdW-DF2 against r²SCAN+rVV10": {"on_each_member's_sign": {"agree": 4, "disagree": 0}, "on_each_pair's_order": {"agree": 5, "disagree": 0, "too_close_to_tell": 1}, "mean_difference": -0.0625, "mean_absolute_difference_as_percent_of_the_mean_size": 8.0, "mean_absolute_difference_in_changes_between_members_as_percent_of_their_mean_size": 15.2}, "CCSD(T) on a cluster against r²SCAN+rVV10": {"on_each_member's_sign": {"agree": 4, "disagree": 0}, "on_each_pair's_order": {"agree": 5, "disagree": 0, "too_close_to_tell": 1}, "mean_difference": 0.625, "mean_absolute_difference_as_percent_of_the_mean_size": 80.4, "mean_absolute_difference_in_changes_between_members_as_percent_of_their_mean_size": 31.3}, "RPBE against r²SCAN+rVV10": {"on_each_member's_sign": {"agree": 4, "disagree": 0}, "on_each_pair's_order": {"agree": 3, "disagree": 0, "too_close_to_tell": 3}, "mean_difference": 0.537, "mean_absolute_difference_as_percent_of_the_mean_size": 69.1, "mean_absolute_difference_in_changes_between_members_as_percent_of_their_mean_size": 71.2}, "ωB97M-V on a cluster against r²SCAN+rVV10": {"on_each_member's_sign": {"agree": 4, "disagree": 0}, "on_each_pair's_order": {"agree": 5, "disagree": 0, "too_close_to_tell": 1}, "mean_difference": 0.393, "mean_absolute_difference_as_percent_of_the_mean_size": 50.5, "mean_absolute_difference_in_changes_between_members_as_percent_of_their_mean_size": 26.7}}}, {"quantity": "the adsorption energy, in eV", "methods_and_checks": ["Plane-wave PAW DFT on slabs in VASP 6.6.1, with no zero-point terms. A learned potential proposed the structures, r²SCAN+rVV10 converged them, and any other method is a single point on those. Where 17 saddles from the same search were set against experiments, mostly for small molecules on silicon and metals, r²SCAN+rVV10's energy from the gas was off by 0.38 eV on average (70% of their mean size), and too low in 16. Against seven measured activation energies of eliminations from silanes, halodisilanes and germanes in the gas, r²SCAN+rVV10 with zero-point terms was off by 0.18 eV on average (8%), and missed our mark on the changes between like reactions (0.28 eV off, or about 100% of their mean size). On those molecules ωB97M-V (7%) and CCSD(T) (5%) met our marks. The highest step of one atom's removal didn't predict the measured activation energies of eight whole etches of Si and SiO₂, and missed our mark. Three of those, all by halogens or their atoms, had a stage for which no path to a stable product was found, and the other five were off by 0.8 eV on average (about 80%). These checks, and any counts of repeated searches, are from calculations in our DFT code, another code. The quickest 26 of 28 steps that were searched afresh in both codes had the same sort of outcome, though in one a search found only a part of the path. Their r²SCAN+rVV10 barriers and other energies differed by a mean 0.018 eV (under 2%), and by at most 0.05 eV but for two reaction energies (0.13 and 0.28 eV), whose searches probably found different products. The other 2 weren't compared. RPBE has no dispersion term, so can put a state that dispersion binds, as it does a large adsorbed molecule, far too high. The methods' agreement is therefore also counted without it. A value “on a cluster” is a hybrid's on the slab, corrected to the named method on a cluster that is cut from it, and so isn't independent of that hybrid's."], "members": [{"member": "HF", "r²SCAN+rVV10": -0.53, "CCSD(T) on a cluster": -0.38, "HSE06-D3(BJ)": -0.47, "rev-vdW-DF2": -0.48, "RPBE": -0.18, "ωB97M-V on a cluster": -0.43}, {"member": "H₂O", "r²SCAN+rVV10": -0.69, "CCSD(T) on a cluster": -0.58, "HSE06-D3(BJ)": -0.65, "rev-vdW-DF2": -0.63, "RPBE": -0.26, "ωB97M-V on a cluster": -0.62}, {"member": "NH₃", "r²SCAN+rVV10": -0.9, "CCSD(T) on a cluster": -0.75, "HSE06-D3(BJ)": -0.85, "rev-vdW-DF2": -0.88, "RPBE": -0.49, "ωB97M-V on a cluster": -0.81}, {"member": "none", "r²SCAN+rVV10": -0.15, "CCSD(T) on a cluster": -0.09, "HSE06-D3(BJ)": -0.14, "rev-vdW-DF2": -0.14, "RPBE": -0.01, "ωB97M-V on a cluster": -0.11}], "agreement": {"margin": 0.03, "all methods but CCSD(T) on a cluster and RPBE and ωB97M-V on a cluster": {"on_each_member's_sign": {"agree": 4, "disagree": 0}, "on_each_pair's_order": {"agree": 6, "disagree": 0}}, "all methods": {"on_each_member's_sign": {"agree": 3, "disagree": 0, "too_close_to_tell": 1}, "on_each_pair's_order": {"agree": 6, "disagree": 0}}, "HSE06-D3(BJ) against r²SCAN+rVV10": {"on_each_member's_sign": {"agree": 4, "disagree": 0}, "on_each_pair's_order": {"agree": 6, "disagree": 0}, "mean_difference": 0.04, "mean_absolute_difference_as_percent_of_the_mean_size": 7.0, "mean_absolute_difference_in_changes_between_members_as_percent_of_their_mean_size": 6.6}, "rev-vdW-DF2 against r²SCAN+rVV10": {"on_each_member's_sign": {"agree": 4, "disagree": 0}, "on_each_pair's_order": {"agree": 6, "disagree": 0}, "mean_difference": 0.035, "mean_absolute_difference_as_percent_of_the_mean_size": 6.2, "mean_absolute_difference_in_changes_between_members_as_percent_of_their_mean_size": 7.5}, "CCSD(T) on a cluster against r²SCAN+rVV10": {"on_each_member's_sign": {"agree": 4, "disagree": 0}, "on_each_pair's_order": {"agree": 6, "disagree": 0}, "mean_difference": 0.118, "mean_absolute_difference_as_percent_of_the_mean_size": 20.7, "mean_absolute_difference_in_changes_between_members_as_percent_of_their_mean_size": 12.9}, "RPBE against r²SCAN+rVV10": {"on_each_member's_sign": {"agree": 3, "disagree": 0, "too_close_to_tell": 1}, "on_each_pair's_order": {"agree": 6, "disagree": 0}, "mean_difference": 0.333, "mean_absolute_difference_as_percent_of_the_mean_size": 58.6, "mean_absolute_difference_in_changes_between_members_as_percent_of_their_mean_size": 38.6}, "ωB97M-V on a cluster against r²SCAN+rVV10": {"on_each_member's_sign": {"agree": 4, "disagree": 0}, "on_each_pair's_order": {"agree": 6, "disagree": 0}, "mean_difference": 0.075, "mean_absolute_difference_as_percent_of_the_mean_size": 13.2, "mean_absolute_difference_in_changes_between_members_as_percent_of_their_mean_size": 8.3}}}, {"quantity": "the reaction energy, in eV", "methods_and_checks": ["Plane-wave PAW DFT on slabs in VASP 6.6.1, with no zero-point terms. A learned potential proposed the structures, r²SCAN+rVV10 converged them, and any other method is a single point on those. Where 17 saddles from the same search were set against experiments, mostly for small molecules on silicon and metals, r²SCAN+rVV10's energy from the gas was off by 0.38 eV on average (70% of their mean size), and too low in 16. Against seven measured activation energies of eliminations from silanes, halodisilanes and germanes in the gas, r²SCAN+rVV10 with zero-point terms was off by 0.18 eV on average (8%), and missed our mark on the changes between like reactions (0.28 eV off, or about 100% of their mean size). On those molecules ωB97M-V (7%) and CCSD(T) (5%) met our marks. The highest step of one atom's removal didn't predict the measured activation energies of eight whole etches of Si and SiO₂, and missed our mark. Three of those, all by halogens or their atoms, had a stage for which no path to a stable product was found, and the other five were off by 0.8 eV on average (about 80%). These checks, and any counts of repeated searches, are from calculations in our DFT code, another code. The quickest 26 of 28 steps that were searched afresh in both codes had the same sort of outcome, though in one a search found only a part of the path. Their r²SCAN+rVV10 barriers and other energies differed by a mean 0.018 eV (under 2%), and by at most 0.05 eV but for two reaction energies (0.13 and 0.28 eV), whose searches probably found different products. The other 2 weren't compared. RPBE has no dispersion term, so can put a state that dispersion binds, as it does a large adsorbed molecule, far too high. The methods' agreement is therefore also counted without it. A value “on a cluster” is a hybrid's on the slab, corrected to the named method on a cluster that is cut from it, and so isn't independent of that hybrid's. A relay comes back unchanged, so it can't change this energy. Any differences here only show which forms of the surface and the product each case's search found."], "members": [{"member": "HF", "r²SCAN+rVV10": -0.42, "CCSD(T) on a cluster": -0.25, "HSE06-D3(BJ)": -0.23, "rev-vdW-DF2": -0.44, "RPBE": -0.34, "ωB97M-V on a cluster": -0.32}, {"member": "H₂O", "r²SCAN+rVV10": -0.42, "CCSD(T) on a cluster": -0.25, "HSE06-D3(BJ)": -0.23, "rev-vdW-DF2": -0.44, "RPBE": -0.34, "ωB97M-V on a cluster": -0.32}, {"member": "NH₃", "r²SCAN+rVV10": -0.42, "CCSD(T) on a cluster": -0.25, "HSE06-D3(BJ)": -0.23, "rev-vdW-DF2": -0.45, "RPBE": -0.34, "ωB97M-V on a cluster": -0.32}, {"member": "none", "r²SCAN+rVV10": -0.42, "CCSD(T) on a cluster": -0.25, "HSE06-D3(BJ)": -0.23, "rev-vdW-DF2": -0.44, "RPBE": -0.33, "ωB97M-V on a cluster": -0.32}], "agreement": {"margin": 0.03, "all methods but CCSD(T) on a cluster and RPBE and ωB97M-V on a cluster": {"on_each_member's_sign": {"agree": 4, "disagree": 0}, "on_each_pair's_order": {"agree": 0, "disagree": 0, "too_close_to_tell": 6}}, "all methods": {"on_each_member's_sign": {"agree": 4, "disagree": 0}, "on_each_pair's_order": {"agree": 0, "disagree": 0, "too_close_to_tell": 6}}, "HSE06-D3(BJ) against r²SCAN+rVV10": {"on_each_member's_sign": {"agree": 4, "disagree": 0}, "on_each_pair's_order": {"agree": 0, "disagree": 0, "too_close_to_tell": 6}, "mean_difference": 0.19, "mean_absolute_difference_as_percent_of_the_mean_size": 45.2, "mean_absolute_difference_in_changes_between_members_as_percent_of_their_mean_size": null}, "rev-vdW-DF2 against r²SCAN+rVV10": {"on_each_member's_sign": {"agree": 4, "disagree": 0}, "on_each_pair's_order": {"agree": 0, "disagree": 0, "too_close_to_tell": 6}, "mean_difference": -0.0225, "mean_absolute_difference_as_percent_of_the_mean_size": 5.4, "mean_absolute_difference_in_changes_between_members_as_percent_of_their_mean_size": null}, "CCSD(T) on a cluster against r²SCAN+rVV10": {"on_each_member's_sign": {"agree": 4, "disagree": 0}, "on_each_pair's_order": {"agree": 0, "disagree": 0, "too_close_to_tell": 6}, "mean_difference": 0.17, "mean_absolute_difference_as_percent_of_the_mean_size": 40.5, "mean_absolute_difference_in_changes_between_members_as_percent_of_their_mean_size": null}, "RPBE against r²SCAN+rVV10": {"on_each_member's_sign": {"agree": 4, "disagree": 0}, "on_each_pair's_order": {"agree": 0, "disagree": 0, "too_close_to_tell": 6}, "mean_difference": 0.0825, "mean_absolute_difference_as_percent_of_the_mean_size": 19.6, "mean_absolute_difference_in_changes_between_members_as_percent_of_their_mean_size": null}, "ωB97M-V on a cluster against r²SCAN+rVV10": {"on_each_member's_sign": {"agree": 4, "disagree": 0}, "on_each_pair's_order": {"agree": 0, "disagree": 0, "too_close_to_tell": 6}, "mean_difference": 0.1, "mean_absolute_difference_as_percent_of_the_mean_size": 23.8, "mean_absolute_difference_in_changes_between_members_as_percent_of_their_mean_size": null}}}]}